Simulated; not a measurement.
{"what": "the F 1s, Si 2p and N 1s XPS lines at a defect", "defect": "one of the stack's own Si–Si bonds", "passivant": "2 F", "place": "1.2 Å into the Si from interface 1, Si(001) under nitrided SiO₂", "stack": "nitrided SiO₂ on Si(001)", "series": ["XPS lines: the passivants of one bond (at Si128–Si129, one of the stack's own Si–Si bonds) in a stack of nitrided SiO₂ on Si(001), by the passivant"], "model": "The clean cell has 262 atoms and is 12.2 × 12.2 Å in the plane. It repeats 18 Å of Si and 12 Å of amorphous SiO₂, with no vacuum. In the plane the Si has r²SCAN's lattice constant (a = 5.444 Å). The film is one small, fully bonded network of about 2.3 g/cm³, which stands in for the glass. It has six N atoms near interface 1 and three near interface 2, but its band edges and permittivity are taken as the pure oxide's. The channel's atoms with one, two and three bonds to O or N number 4, 4 and 2 at interface 1, and 4, 6 and 1 at interface 2. The cell is one of 48 networks that were annealed by switching bonds under a model of springs, with five H atoms on chosen sorts of site. The learned potential PET-MAD relaxed the lowest, and r²SCAN chose among eight for a low energy, a clean gap, a small field in the channel and a usual density. The cell was aged until 47 anneals and pushes with PET-MAD proposed nothing that r²SCAN put 0.01 eV lower. r²SCAN then relaxed its atoms and its period. A real interface has many local structures, and this is only one.", "method": "XPS binding energies by ΔSCF in VASP 6.6.1, with plane waves to 420 eV and PAW potentials, in the screened hybrid HSE06, the meta-GGA r²SCAN and the GGA PBEsol, each self-consistent. A binding energy is the total energy with one core electron taken from one atom, less the ground state's, with the atoms held. The valence electrons relax about the hole. The hole is spherical and has no spin, and the other core electrons are frozen, so there are no multiplets, spin–orbit splittings, satellites or widths. The structures were relaxed beforehand in our DFT code's HSE06. The runs have the one k-point (¼, ¼, ¼). The electron leaves the cell, and the hole's periodic images are removed by this study's own solution of Komsa and Pasquarello's model, with the layers' calculated optical permittivities. That leaves a lone hole at its nearest interface, with the thick layer on each side going on for ever, and with any layer of under 8.5 Å between them as it is. No layer has free carriers. The defect has the lowest form that a search found near its site, from starts that were built by rule or proposed by learned potentials. It's named as it was built, and its bonds show what it became. Only a few of the added and near atoms have a hole. Most near ones were picked for a bond to an added atom or for the largest change of their potential in our DFT code, so they aren't typical. Each charge has the spin that a search for lower electronic states found in our DFT code, and keeps it with the hole. Of the charges that stayed at the defect, those given are up to three that HSE06 has lowest as the Fermi level crosses the gap of Si, with the one at its top, and the neutral one of a bare O vacancy. None under −4 was tried, and those over +4 only for some impurities and added protons. The defect's own images are removed by that model too, with static permittivities, and its cell is lined up with the clean stack at the far atoms. The PAW files are F, H, N, O and Si_GW. VASP's warning from BRMIX comes once, as a charged cell's run starts from neutral atoms' densities, and is harmless there. Where mixing didn't settle, a run went on by direct minimisation, and any error from FEXCP is that first try's.", "known_errors": "Against measurements, this study's HSE06 values (r²SCAN's at metals) were off on average by 0.32 eV (28.4%) in 55 shifts of atoms at interfaces or defects (with the right sign in 50 of the 51 of 0.3 eV or more), 0.33 eV (12.1%) in 16 shifts between layers (with the right sign in 16 of the 16 of 0.3 eV or more) and 0.42 eV (42% of a typical shift of 1 eV) in 38 lines counted from another element's or from a metal's Fermi level. Our marks are 25% with nine right signs in ten for each of the first two groups, and 0.5 eV for the third. By those, the first misses. Without GeO₂'s values, whose miss led us to change Ge's PAW file, the first group was 0.29 eV (26.6%) off, and the first misses. 49 more measured values have no calculated one. A measured peak's assignment to a bonding is itself often inferred, and some were measured on another shell, as Ga's and Ge's 3d. Of the shifts in the first two groups, Si's 36 were 0.20 eV (10.8%) off. As a test of the frozen core, HSE06's shifts between gas molecules were set against all-electron ΔSCF in PySCF: F 1s was, on average over 9 shifts, 0.05 eV (3%) off, mostly too large; Si 2p was, on average over 5 shifts, 0.26 eV (12%) too large; N 1s was, on average over 5 shifts, 0.07 eV (2%) off. In r²SCAN, a cell of twice the area moved six shifts in three clean stacks by up to 0.04 eV (4% of a shift of 1 eV), and a 4 × 4 mesh of k-points by up to 0.01. A shift between two layers includes this model's interface dipole. Its error can only be judged from the band offsets, which have the functional's own error too. Over this study's defects the size checks average 0.02, 0.03 and 0.07 eV at charges 0, ±1 and ±2 (about 9, 3 and 6% of the initial-state changes), though far-reaching forms have none. At ±3 and ±4, where few have one, the correction for the defect's images averages 0.4 eV (25%). No higher charge has one, so those are the least sure. ", "conventions": "A shift is positive where the binding energy is higher, and counts from a layer's mean line in the clean stack: Si 2p from that of the Si. A mean line is that of the layer's regular inner atoms, with their mean initial state and the mean screening of up to three of them. A shift's initial-state part is that of the core's Kohn–Sham level in the ground state, and its final-state part is the rest, which comes from how the hole is screened. Each binding energy is calculated as a difference from the same line in a gas, and put on an absolute scale by the measured F 1s at 694.23 eV in HF (as given in Huang, J. Chem. Theory Comput., 20, 7990, 2024), Si 2p at 107.3 eV in SiH₄ (as given in Ozaki, arXiv:1607.05544, 2016) and N 1s at 405.56 eV in NH₃ (as given in Huang, J. Chem. Theory Comput., 20, 7990, 2024). A shift uses no measured value. The valence edge of Si is its bulk's, at the layer's middle in the clean stack, in each functional's own bands, and a crystal's includes spin–orbit coupling. Its distance from this cell's last filled level is our DFT code's, with r²SCAN's for PBEsol. A measurement from the Fermi level is higher by that level's height over the edge. An IAO charge is an atom's charge in our DFT code's intrinsic atomic orbitals, in HSE06, without the hole. Atoms keep their numbers in the clean stack. A depth counts from the plane that divides two layers, which an interface's own atoms can lie on either side of. Both interfaces are Si(001) under nitrided SiO₂. Added atoms follow the last. A change is an atom's binding energy with the defect, less its own in the clean stack. Places in Å count from the defect's centre, with z across the layers.", "mean_lines_of_the_clean_stack": [{"line": "Si 2p", "layer": "Si", "inner_atoms": 90, "of_which_a_hole_counts_in_the_mean": 1, "shift_eV": "the zero", "Si 2p binding energy from the valence edge of Si, eV": {"HSE06": 99.14, "r²SCAN": 99.28, "PBEsol": 99.6}, "standard_deviation_of_their_initial_state_shifts_in_PBEsol_eV": 0.07, "slope_of_the_layer's_initial_state_shifts_along_z_in_PBEsol_eV_per_nm": 0.01, "part of the line that is screening by the other layers, in the continuum model, eV": 0.02}, {"line": "Si 2p", "layer": "amorphous SiO₂", "inner_atoms": 15, "of_which_a_hole_counts_in_the_mean": 3, "shift_eV": {"HSE06": 4.03, "r²SCAN": 4.15, "PBEsol": 3.76}, "Si 2p binding energy from the valence edge of Si, eV": {"HSE06": 103.17, "r²SCAN": 103.43, "PBEsol": 103.36}, "standard_deviation_of_their_initial_state_shifts_in_PBEsol_eV": 0.15, "slope_of_the_layer's_initial_state_shifts_along_z_in_PBEsol_eV_per_nm": -0.05, "part of the line that is screening by the other layers, in the continuum model, eV": -0.24}], "the_same_atoms_in_the_clean_stack": [{"atom": "Si128", "place": "1.2 Å into the Si from interface 1", "bonds_angstrom": {"N142": 1.764, "Si117": 2.351, "Si112": 2.376, "Si129": 2.515}, "iao_charge": 0.41, "Si 2p shift, eV": {"HSE06": 0.82, "r²SCAN": 0.82, "PBEsol": 0.72}, "parts_of_PBEsol's_shift_eV": {"initial_state": 0.52, "final_state": 0.2}}, {"atom": "Si129", "place": "1.3 Å into the Si from interface 1", "bonds_angstrom": {"O240": 1.677, "Si118": 2.355, "Si119": 2.355, "Si128": 2.515}, "iao_charge": 0.53, "Si 2p shift, eV": {"HSE06": 1.1, "r²SCAN": 1.1, "PBEsol": 0.98}, "parts_of_PBEsol's_shift_eV": {"initial_state": 0.73, "final_state": 0.25}}, {"atom": "N142", "place": "0.3 Å into the amorphous SiO₂ from interface 1", "bonds_angstrom": {"Si157": 1.744, "Si160": 1.745, "Si128": 1.764}, "bond_angles_degrees": [114, 114, 130], "iao_charge": -1.1, "N 1s binding energy from the valence edge of Si, eV": {"HSE06": 397.14, "r²SCAN": 397.36, "PBEsol": 397.64}}], "with_the_defect": [{"charge": "0", "net_spin_moment_mu_B": 0, "Fermi levels at which our DFT code's HSE06 has it lowest of the charges that stayed at the defect, in eV over the valence edge of Si where that layer comes nearest, in a gap of 1.13 eV": [0.0, 1.13], "place": "1.3 Å into the Si from interface 1", "new_bonds_angstrom": {"Si128–F263": 1.66, "Si129–F264": 1.64}, "broken_bonds_angstrom": {"Si128–Si129": 3.88}, "atoms_with_a_hole": [{"atom": "F264", "which": "added", "place": "1.5 Å into the Si from interface 1", "bonds_angstrom": {"Si129": 1.644}, "iao_charge": -0.55, "F 1s binding energy from the valence edge of Si, eV": {"HSE06": 685.13, "r²SCAN": 685.49, "PBEsol": 685.61}}, {"atom": "Si128", "which": "bonded to the added F", "place": "1.3 Å into the Si from interface 1", "bonds_angstrom": {"F263": 1.657, "N142": 1.732, "Si117": 2.325, "Si112": 2.368}, "iao_charge": 0.95, "Si 2p shift, eV": {"HSE06": 1.89, "r²SCAN": 1.9, "PBEsol": 1.68}, "parts_of_PBEsol's_shift_eV": {"initial_state": 1.12, "final_state": 0.56}, "change_eV": {"HSE06": 1.07, "r²SCAN": 1.08, "PBEsol": 0.96}, "parts_of_PBEsol's_change_eV": {"initial_state": 0.61, "final_state": 0.35}}, {"atom": "Si129", "which": "bonded to the added F", "place": "1.3 Å into the Si from interface 1", "bonds_angstrom": {"O240": 1.631, "F264": 1.644, "Si119": 2.335, "Si118": 2.34}, "iao_charge": 1.09, "Si 2p shift, eV": {"HSE06": 2.13, "r²SCAN": 2.16, "PBEsol": 1.92}, "parts_of_PBEsol's_shift_eV": {"initial_state": 1.25, "final_state": 0.67}, "change_eV": {"HSE06": 1.04, "r²SCAN": 1.06, "PBEsol": 0.94}, "parts_of_PBEsol's_change_eV": {"initial_state": 0.53, "final_state": 0.41}}, {"atom": "N142", "which": "3.7 Å from the defect's centre", "place": "0.3 Å into the amorphous SiO₂ from interface 1", "bonds_angstrom": {"Si160": 1.731, "Si128": 1.732, "Si157": 1.758}, "bond_angles_degrees": [115, 118, 124], "iao_charge": -1.12, "N 1s binding energy from the valence edge of Si, eV": {"HSE06": 397.3, "r²SCAN": 397.51, "PBEsol": 397.78}, "change_eV": {"HSE06": 0.16, "r²SCAN": 0.16, "PBEsol": 0.14}, "parts_of_PBEsol's_change_eV": {"initial_state": -0.01, "final_state": 0.15}}], "near_atoms_angstrom": {"Si129": [-0.36, 1.07, -0.06], "F263": [0.41, -1.05, 0.27], "O240": [-0.42, 1.06, 1.57], "Si119": [1.65, 1.37, -1.23], "Si118": [-2.11, 0.15, -1.31], "Si128": [0.77, -2.65, 0.01], "F264": [-0.83, 2.63, -0.21], "O228": [-1.18, -1.17, 2.62], "Si174": [-1.05, 0.43, 2.9], "Si110": [2.18, -0.47, -2.58], "N142": [0.52, -3.25, 1.61], "Si117": [-0.97, -3.36, -1.37], "Si112": [2.8, -2.29, -1.16], "Si157": [-0.95, -2.78, 2.45], "Si109": [1.0, 3.22, -2.58], "Si106": [-2.73, 2.04, -2.57], "Si126": [-1.53, 4.78, 0.06], "Si160": [1.77, -3.91, 2.61], "Si165": [-1.05, 4.45, 2.35], "H132": [1.41, -4.96, 0.21], "Si115": [-3.3, 3.87, -1.18], "Si120": [0.33, 5.08, -1.3], "O195": [3.15, -3.99, 1.78]}, "PBEsol's initial-state changes of the near atoms' lines, with no hole, eV": {"Si129 2p": 0.53, "O240 1s": -0.11, "Si119 2p": -0.1, "Si118 2p": -0.01, "Si128 2p": 0.61, "O228 1s": -0.02, "Si174 2p": -0.04, "Si110 2p": 0.09, "N142 1s": -0.01, "Si117 2p": 0.0, "Si112 2p": 0.01, "Si157 2p": 0.1, "Si109 2p": -0.1, "Si106 2p": -0.06, "Si126 2p": -0.08, "Si160 2p": -0.07, "Si165 2p": -0.07, "Si115 2p": -0.12, "Si120 2p": -0.07, "O195 1s": 0.03}}], "agreement_of_the_functionals_on_the_changes": {"margin": 0.1, "all methods": {"on_each_atom's_sign": {"agree": 3, "disagree": 0}, "on_each_pair's_order": {"agree": 2, "disagree": 0, "too_close_to_tell": 1}}, "r²SCAN against HSE06": {"on_each_atom's_sign": {"agree": 3, "disagree": 0}, "on_each_pair's_order": {"agree": 2, "disagree": 0, "too_close_to_tell": 1}, "mean_difference": 0.01, "mean_absolute_difference_as_percent_of_the_mean_size": 1.3, "mean_absolute_difference_in_changes_between_atoms_as_percent_of_their_mean_size": 2.2}, "PBEsol against HSE06": {"on_each_atom's_sign": {"agree": 3, "disagree": 0}, "on_each_pair's_order": {"agree": 2, "disagree": 0, "too_close_to_tell": 1}, "mean_difference": -0.0767, "mean_absolute_difference_as_percent_of_the_mean_size": 10.1, "mean_absolute_difference_in_changes_between_atoms_as_percent_of_their_mean_size": 9.9}}, "median minutes for one hole on 32 CPUs, with each functional starting from the last one's orbitals": {"PBEsol": 4.2, "r²SCAN": 5.6, "HSE06": 24.8}, "run_times": ["single points of the ground state in VASP, in PBEsol, then r²SCAN, then HSE06, 2 runs (262 to 264 atoms): 2,719 to 3,151 s each on 32 vCPUs (AMD EPYC, Intel Xeon).", "single points with a core hole in VASP, in PBEsol, then r²SCAN, then HSE06, 11 runs (262 to 264 atoms): 1,313 to 2,740 s each on 32 vCPUs (AMD EPYC, Intel Xeon)."]}